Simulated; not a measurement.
{"formula": "AgPdBr3", "space_group": "P-1", "property": "one free layer's structure and bands, and the energy to peel it off the crystal", "method": {"name": "r²SCAN+rVV10, with HSE06 for the gap that is marked so", "program": "dft", "known_error": "In our tests its exfoliation energies lay within the wide scatter of measurements for three crystals and 35% under the one measurement for a fourth, the gaps of 11 monolayers were on average a fifth narrower than tunnelling spectra give on a substrate (which itself narrows them), and the ionisation energies of three dichalcogenides were within 0.15 eV of the usual values on a substrate, so that with the narrow gaps their affinities came out 0.4 to 0.6 eV too large, while wide-gap BN's ionisation energy was 1.5 eV too small. Those tests were all without HSE06."}, "notes": ["Here k is in the reciprocal vectors of the layer's cell.", "The layer's values leave out spin–orbit coupling.", "The shortest contact between the crystal's layers is Br–Br.", "The layer was relaxed with about 14 Å of vacuum between its images, keeping its symmetry, and wasn't tested for distortions or unstable vibrations. Its cell is converged to about 0.3% by its stress, with any steps made between relaxations in fixed cells.", "The space group and the ground state are the bulk crystal's, as are the sizes of the errors in the later notes, though their warnings about the method hold for the layer too.", "The remaining notes are on the crystal's structure and ground state.", "r²SCAN+rVV10 puts Cu's and Ag's filled d levels too high, so such a compound's gap is typically 1 to 2 eV too narrow, and can close."], "caution": "Some of these results are doubtful; see the notes after them.", "values": {"exfoliation_energy_meV_per_Å2": null, "exfoliation_energy_without_relaxing_the_layer_meV_per_Å2": 15.1, "layer_band_gap_eV": null, "layer_spacing_in_the_crystal_Å": 6.28, "shortest_contact_between_layers_Å": 3.62}, "structure": {"free_layer": {"layer_group_in_its_standard_setting": "p-1", "cell": {"a": 4.203, "b": 9.732, "gamma": 94.97}, "columns": ["element", "x", "y", "height_Å"], "atoms": [["Ag", 0.2643, 0.085, -0.599], ["Ag", 0.7357, 0.915, 0.599], ["Pd", 0.67, 0.3398, -0.167], ["Pd", 0.33, 0.6602, 0.167], ["Br", 0.7707, 0.1928, -2.089], ["Br", 0.4504, 0.5061, -1.664], ["Br", 0.123, 0.8193, -1.45], ["Br", 0.877, 0.1807, 1.45], ["Br", 0.5496, 0.4939, 1.664], ["Br", 0.2293, 0.8072, 2.089]], "relaxed_in": "r²SCAN+rVV10"}, "bulk_crystal": {"cell": {"a": 4.625, "b": 6.986, "c": 9.143, "alpha": 112.74, "beta": 97.28, "gamma": 99.13}, "sites": [["Ag", "2i", 0.2121, 0.4221, 0.3938], ["Pd", "2i", 0.1888, 0.5143, 0.8446], ["Br", "2i", -0.0071, 0.7578, 0.0618], ["Br", "2i", 0.3597, 0.2562, 0.6239], ["Br", "2i", 0.3525, 0.8001, 0.7609]], "relaxed_in": "r²SCAN+rVV10", "starting_structure": "a calculated one from the Alexandria database"}}, "ground_state": {"method": "r²SCAN+rVV10", "program": "dft", "energy_above_hull_meV_per_atom": 29, "magnetic_order": "none"}, "notes_on_the_results": {"notes": ["As the free layer relaxes it breaks or forms bonds (Ag–Br goes from 3.27 to 3.81 Å), so it's no longer the crystal's layer. So the relaxed layer's figures are unreliable, and none is given as a value. Its structure is given as its runs left it.", "The layer's gap comes out indirect, with its valence top at a point near k = (0.03, −0.29) and its conduction bottom at a point near k = (0.1, 0.21), but by under 0.1 eV, too little for the method to settle.", "In HSE06, by the DFT code, at the same positions and without spin–orbit coupling, the layer's gap is 2.52 eV, direct or nearly so. The crystal's gap in HSE06 is 2.28 eV."]}, "run_times": {"this_property": ["r²SCAN+rVV10 single point, 8 runs (10 atoms): from 16 s (75 k-points) to 34 s (18 k-points, cell with vacuum) on 4 vCPUs (Intel Xeon), summing to 3.6 min.", "r²SCAN+rVV10 relaxation in a fixed cell, 10 runs (10 atoms, 15 k-points, cell with vacuum): from 11 s (4 steps) to 29 s (5 steps) on 16 vCPUs, summing to 2.6 min.", "r²SCAN+rVV10 single point with band energies, 3 runs (10 atoms, 18 k-points, cell with vacuum): from 19 s (bands at 51 k-points) to 38 s (bands at 77 k-points) on 16 vCPUs (Intel Xeon), summing to 77 s.", "HSE06 single point with band energies, 2 runs (10 atoms): 33 s (72 k-points, bands at 5 k-points) and 42 s (12 k-points, bands at 6 k-points, cell with vacuum) on 32 vCPUs (Intel Xeon).", "Together these used 1.9 vCPU-hours."]}}